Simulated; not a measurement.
{"material": "amorphous Al₁O₁.₀₉N₀.₂₇ on monolayer WSe₂", "family": "amorphous insulators on monolayer channels", "design": {"channel": "WSe2", "host": "Al", "guest": null, "share": 0.3, "nitrogen": 0.2}, "what": "one periodic stack of amorphous Al₁O₁.₀₉N₀.₂₇ and monolayer WSe₂, with two interfaces", "formula": "Al64W12H8N18O73Se24", "method": "A stack is periodic, with one perfect trigonal prismatic sheet of 12 formula units between the two faces of a film of the insulator. The film was melted and quenched alone by the learned potential PET-MAD, with every mass set to 25 u, and four hydrogens on each face, which extra anions balance (two H₂O in an oxide). Restraints kept it within 21 Å, the anions apart, and each hydrogen on an anion near its face. That potential, with D3's dispersion, laid the sheet on the film and set the stack's height. Then r²SCAN+rVV10 relaxed its atoms for up to about eight steps at Γ, and r²SCAN at one other k-point lined up the sheet and the film's middle by the potentials at their atoms. The insulator's edges are medians over 6 cells of the glass alone, which PET-MAD quenched and r²SCAN relaxed. They are from PBE0 with 1/ε∞ of exact exchange, in one snapshot of PET-MAD's zero-point and 300 K vibrations. The sheet is cut from the 2H crystal, as r²SCAN+rVV10 relaxes that. Its edges are the free sheet's in HSE06, each moved as spin–orbit coupling moves r²SCAN's. The code is our DFT code, but for the crystal, the spin–orbit shifts and the glass's ε∞, which are VASP's.", "check_against_measurements": {"summary": "This method failed its check, against 20 barriers for holes by photoemission on MoS₂ and WS₂ of one or more layers. A change of insulator was 1.31 eV off (root mean square), where 0.5 was allowed and predicting no change gives 1.28. The values were 1.0 eV off, and the worst, one each of TiO₂ and ZnO, 2.5 eV. Three changes of channel on silica were 0.95 eV off, against 0.57. Six conduction edges by internal photoemission were from 0.4 eV too low to 1.4 eV too high. These figures are from before hydrogen was tethered to the anions in the melt. The channel's gap, which the barrier for electrons subtracts, is unchecked, as are the density, the permittivity and the bonds.", "properties": {}}, "caveats": ["The barriers rest on the dipoles of the film's faces, which the potential and the assumed amount of hydrogen set, and the standard errors leave that out. The potential feels no long-range field, and nothing keeps a film unpolarised. So a stack's barriers are for the film's middle, between faces whose own can differ by 2 eV. An insulator that is grown on a sheet may meet it quite differently, and its screening of the sheet's gap isn't included.", "A stack has a gap if r²SCAN gives it over 0.3 eV at its one k-point. The others are averaged in, and the mean is unsound if they are the majority.", "By our own rule, a cell is partly crystallised if its cations' strongest Bragg peak is over half a perfect crystal's. Glassy ones have 0.15 to 0.4 of it, and some lie between.", "The hybrid's gaps of these glasses can miss those of real films by about 2 eV either way. Silica's is 9.9 eV against a measured 8.9 (Afanas'ev and Stesmans, 2000).", "The quick quench leaves defects in some films, such as molecules of water, or silicon with under four anions."], "this_stack": {"electron_barrier_ev": 0.851, "hole_barrier_ev": 3.306, "r2scan_gap_at_one_k_point_ev": 2.292}, "mean_of_all_stacks": {"electron_barrier_ev": 1.09, "hole_barrier_ev": 3.073, "percent_with_a_gap": 100.0}, "partly_crystallised": false, "strongest_bragg_peak_of_the_cations": 0.231, "closest_pair_across_without_hydrogen": {"atoms": "Se–O", "angstrom": 3.01}, "hydrogens_on_no_anion": 0, "oxygens_with_two_or_more_hydrogens": 0, "quench_ps": 14.7, "structure_from_learned_potential": {"lattice_angstrom": [[11.424, 0.0, 0.0], [-5.712, 9.894, 0.0], [0.0, 0.0, 26.12]], "sites_fractional": [["W", 0.1542, 0.6647, 0.0676], ["Se", 0.8234, 0.3334, 0.0047], ["Se", 0.8228, 0.3328, 0.1324], ["W", 0.3226, 0.0022, 0.0681], ["Se", 0.9884, 0.6668, 0.0046], ["Se", 0.9902, 0.6664, 0.1323], ["W", 0.1565, 0.1668, 0.0696], ["Se", 0.8226, 0.8331, 0.0053], ["Se", 0.823, 0.8337, 0.133], ["W", 0.3232, 0.5004, 0.0688], ["Se", 0.99, 0.1656, 0.0056], ["Se", 0.9887, 0.1667, 0.1328], ["W", 0.491, 0.8336, 0.0678], ["Se", 0.1563, 0.4985, 0.0044], ["Se", 0.1559, 0.5005, 0.132], ["W", 0.4889, 0.3333, 0.0694], ["Se", 0.1551, 0.0009, 0.0057], ["Se", 0.1567, 0.0001, 0.1329], ["W", 0.6561, 0.6676, 0.0693], ["Se", 0.3228, 0.333, 0.0054], ["Se", 0.3231, 0.3345, 0.1331], ["W", 0.8223, 0.9995, 0.069], ["Se", 0.4902, 0.6664, 0.0047], ["Se", 0.4893, 0.6679, 0.1324], ["W", 0.6567, 0.1668, 0.0685], ["Se", 0.3223, 0.8332, 0.0047], ["Se", 0.3217, 0.8337, 0.1294], ["W", 0.8234, 0.4998, 0.0688], ["Se", 0.4905, 0.1686, 0.0051], ["Se", 0.4898, 0.1663, 0.1323], ["W", 0.9895, 0.8336, 0.0691], ["Se", 0.6557, 0.5003, 0.0065], ["Se", 0.6568, 0.5005, 0.1328], ["W", 0.9894, 0.3331, 0.0686], ["Se", 0.6574, 0.0005, 0.0044], ["Se", 0.6552, 0.9998, 0.1323], ["O", 0.9365, 0.7415, 0.7247], ["O", 0.1691, 0.671, 0.5464], ["O", 0.3267, 0.109, 0.6266], ["N", 0.051, 0.3976, 0.4677], ["Al", 0.8304, 0.0731, 0.866], ["Al", 0.3866, 0.5975, 0.4411], ["Al", 0.3885, 0.1024, 0.7517], ["N", 0.5948, 0.3313, 0.3187], ["O", 0.8087, 0.2372, 0.5402], ["Al", 0.6216, 0.4437, 0.3726], ["O", 0.8009, 0.8386, 0.3768], ["O", 0.6735, 0.1165, 0.2788], ["Al", 0.9456, 0.793, 0.6591], ["O", 0.3106, 0.3177, 0.3286], ["O", 0.7693, 0.7264, 0.2782], ["O", 0.5448, 0.7482, 0.4401], ["N", 0.645, 0.2524, 0.8222], ["Al", 0.2654, 0.9292, 0.4642], ["O", 0.1855, 0.2461, 0.6274], ["Al", 0.369, 0.5825, 0.8366], ["O", 0.0326, 0.9492, 0.7963], ["O", 0.35, 0.8794, 0.6115], ["Al", 0.7593, 0.4288, 0.8377], ["N", 0.4865, 0.7607, 0.5433], ["O", 0.9431, 0.4938, 0.8394], ["N", 0.2544, 0.9392, 0.7199], ["Al", 0.6753, 0.1164, 0.4142], ["O", 0.7806, 0.5038, 0.4069], ["Al", 0.0947, 0.8549, 0.7617], ["O", 0.0868, 0.7915, 0.6307], ["Al", 0.6322, 0.8416, 0.5887], ["Al", 0.116, 0.4046, 0.4028], ["Al", 0.1284, 0.9379, 0.3868], ["Al", 0.5606, 0.391, 0.5668], ["O", 0.7733, 0.7036, 0.4734], ["Al", 0.5278, 0.8674, 0.4832], ["O", 0.7011, 0.4234, 0.5244], ["Al", 0.6826, 0.7194, 0.4182], ["O", 0.8128, 0.2736, 0.6329], ["O", 0.9046, 0.9684, 0.8741], ["N", 0.1855, 0.8018, 0.8108], ["O", 0.77, 0.0763, 0.3713], ["O", 0.3893, 0.2976, 0.543], ["O", 0.5954, 0.5723, 0.5625], ["Al", 0.4305, 0.1647, 0.4092], ["O", 0.9407, 0.7278, 0.5416], ["Al", 0.0907, 0.077, 0.4667], ["Al", 0.9504, 0.4109, 0.7831], ["Al", 0.3834, 0.3233, 0.4749], ["Al", 0.236, 0.4107, 0.6489], ["O", 0.964, 0.1834, 0.6942], ["N", 0.5234, 0.0859, 0.3794], ["Al", 0.1422, 0.6236, 0.8234], ["O", 0.9983, 0.6118, 0.4615], ["Al", 0.7811, 0.3576, 0.5764], ["Al", 0.0942, 0.3229, 0.8541], ["O", 0.2662, 0.6518, 0.4501], ["Al", 0.0794, 0.0391, 0.8591], ["O", 0.1941, 0.5046, 0.8585], ["O", 0.3597, 0.7893, 0.2407], ["Al", 0.727, 0.016, 0.3055], ["O", 0.5394, 0.2076, 0.7099], ["O", 0.395, 0.4936, 0.4891], ["O", 0.1087, 0.4462, 0.672], ["Al", 0.3294, 0.2702, 0.811], ["O", 0.3582, 0.1034, 0.4699], ["O", 0.8352, 0.0311, 0.7931], ["N", 0.3461, 0.5063, 0.7035], ["N", 0.5231, 0.3425, 0.432], ["O", 0.3984, 0.0114, 0.2917], ["N", 0.8346, 0.2885, 0.7378], ["Al", 0.9022, 0.173, 0.7562], ["Al", 0.9322, 0.0226, 0.5442], ["O", 0.2779, 0.0988, 0.3725], ["O", 0.036, 0.8654, 0.3268], ["Al", 0.3452, 0.8013, 0.5563], ["Al", 0.9264, 0.0851, 0.3677], ["O", 0.3306, 0.7319, 0.6987], ["O", 0.2243, 0.2402, 0.4447], ["O", 0.9505, 0.2293, 0.8882], ["Al", 0.2527, 0.173, 0.5817], ["N", 0.6878, 0.5132, 0.8805], ["Al", 0.414, 0.6635, 0.6623], ["O", 0.0609, 0.2555, 0.3696], ["Al", 0.687, 0.3768, 0.4593], ["Al", 0.8551, 0.8891, 0.8106], ["Al", 0.6223, 0.5857, 0.6465], ["Al", 0.0194, 0.1154, 0.6482], ["Al", 0.7709, 0.6285, 0.7531], ["O", 0.6202, 0.5592, 0.7138], ["O", 0.3525, 0.7612, 0.3436], ["O", 0.6597, 0.0224, 0.4689], ["O", 0.111, 0.076, 0.5408], ["O", 0.1579, 0.9749, 0.8945], ["Al", 0.443, 0.5824, 0.549], ["Al", 0.891, 0.2415, 0.4828], ["O", 0.7843, 0.8615, 0.5572], ["Al", 0.9172, 0.4687, 0.4162], ["Al", 0.3979, 0.4833, 0.3404], ["O", 0.0342, 0.3122, 0.7907], ["Al", 0.2564, 0.9263, 0.6488], ["O", 0.9963, 0.9606, 0.657], ["Al", 0.2145, 0.6874, 0.3887], ["O", 0.5085, 0.6649, 0.8755], ["Al", 0.3768, 0.9323, 0.3533], ["N", 0.4212, 0.9858, 0.8869], ["O", 0.8887, 0.0179, 0.303], ["O", 0.3231, 0.6734, 0.791], ["O", 0.0864, 0.557, 0.7585], ["O", 0.0667, 0.5249, 0.3757], ["Al", 0.9349, 0.3266, 0.6783], ["O", 0.6489, 0.988, 0.6092], ["Al", 0.1168, 0.5688, 0.4902], ["Al", 0.0309, 0.6706, 0.5806], ["N", 0.5765, 0.5802, 0.3684], ["O", 0.9196, 0.5079, 0.5928], ["O", 0.3663, 0.2675, 0.7435], ["Al", 0.2267, 0.5646, 0.7276], ["Al", 0.8772, 0.8581, 0.316], ["Al", 0.4304, 0.7438, 0.2885], ["Al", 0.4484, 0.4519, 0.7396], ["O", 0.6649, 0.0198, 0.8685], ["Al", 0.5699, 0.1627, 0.3107], ["O", 0.5799, 0.7216, 0.6413], ["Al", 0.68, 0.2902, 0.7535], ["O", 0.3345, 0.5416, 0.6038], ["N", 0.7427, 0.7136, 0.8047], ["N", 0.0846, 0.9067, 0.459], ["Al", 0.5674, 0.0735, 0.838], ["O", 0.377, 0.8848, 0.496], ["Al", 0.4943, 0.2396, 0.6491], ["O", 0.1767, 0.2221, 0.8472], ["O", 0.9414, 0.1007, 0.4838], ["Al", 0.7831, 0.1378, 0.5954], ["N", 0.7864, 0.2916, 0.4382], ["Al", 0.5991, 0.6003, 0.8444], ["Al", 0.2034, 0.2088, 0.3737], ["Al", 0.2642, 0.9537, 0.8543], ["O", 0.4674, 0.9951, 0.7795], ["O", 0.0466, 0.0448, 0.3919], ["Al", 0.3306, 0.8359, 0.7579], ["O", 0.4433, 0.5965, 0.2879], ["Al", 0.774, 0.699, 0.5491], ["N", 0.2306, 0.8525, 0.3964], ["O", 0.511, 0.4051, 0.6348], ["O", 0.7592, 0.4728, 0.7694], ["O", 0.6061, 0.8415, 0.3019], ["O", 0.7934, 0.679, 0.6258], ["Al", 0.9481, 0.7367, 0.4738], ["N", 0.4319, 0.4628, 0.8108], ["O", 0.9273, 0.119, 0.5943], ["O", 0.3278, 0.1107, 0.816], ["Al", 0.6228, 0.6898, 0.3088], ["O", 0.6049, 0.275, 0.5974], ["O", 0.2952, 0.5016, 0.3879], ["H", 0.3722, 0.7786, 0.205], ["H", 0.5696, 0.3646, 0.2867], ["H", 0.0601, 0.8133, 0.3049], ["H", 0.3916, 0.9553, 0.2622], ["H", 0.6279, 0.4449, 0.9076], ["H", 0.4336, 0.9076, 0.8984], ["H", 0.4378, 0.0424, 0.919], ["H", 0.7625, 0.5899, 0.9013]]}, "structure_after_r2scan": {"lattice_angstrom": [[11.424, 0.0, 0.0], [-5.712, 9.894, 0.0], [0.0, 0.0, 26.12]], "sites_fractional": [["W", 0.113, 0.6667, 0.0691], ["Se", 0.7812, 0.3343, 0.0058], ["Se", 0.781, 0.3343, 0.1341], ["W", 0.28, 0.0023, 0.0693], ["Se", 0.9464, 0.6682, 0.0057], ["Se", 0.9479, 0.6674, 0.1338], ["W", 0.1138, 0.168, 0.0708], ["Se", 0.7809, 0.8349, 0.0061], ["Se", 0.7812, 0.8347, 0.1346], ["W", 0.2809, 0.5013, 0.0699], ["Se", 0.9475, 0.1669, 0.0067], ["Se", 0.947, 0.1681, 0.1347], ["W", 0.4475, 0.8347, 0.0697], ["Se", 0.114, 0.4999, 0.0055], ["Se", 0.1143, 0.5018, 0.1337], ["W", 0.4472, 0.3348, 0.0705], ["Se", 0.1124, 0.0022, 0.0064], ["Se", 0.1144, 0.0012, 0.1344], ["W", 0.6148, 0.6689, 0.0703], ["Se", 0.2802, 0.3339, 0.0062], ["Se", 0.2812, 0.3354, 0.1344], ["W", 0.7808, 0.0009, 0.0706], ["Se", 0.448, 0.6681, 0.0058], ["Se", 0.4476, 0.6676, 0.1336], ["W", 0.6147, 0.168, 0.07], ["Se", 0.28, 0.8345, 0.0055], ["Se", 0.2781, 0.835, 0.1321], ["W", 0.7809, 0.5008, 0.0701], ["Se", 0.4482, 0.1694, 0.0061], ["Se", 0.4473, 0.1674, 0.1339], ["W", 0.9474, 0.8349, 0.0703], ["Se", 0.6135, 0.5016, 0.007], ["Se", 0.6147, 0.5014, 0.1343], ["W", 0.9475, 0.3343, 0.07], ["Se", 0.6151, 0.0013, 0.0061], ["Se", 0.6136, 0.001, 0.1342], ["O", 0.9454, 0.7411, 0.7248], ["O", 0.1774, 0.6687, 0.5462], ["O", 0.3357, 0.1082, 0.6266], ["N", 0.0606, 0.3979, 0.4669], ["Al", 0.8386, 0.0717, 0.8664], ["Al", 0.3959, 0.5957, 0.4401], ["Al", 0.3974, 0.1014, 0.7522], ["N", 0.6127, 0.3366, 0.3169], ["O", 0.8176, 0.2362, 0.5398], ["Al", 0.6321, 0.445, 0.3713], ["O", 0.8097, 0.8392, 0.3764], ["O", 0.6847, 0.1186, 0.2782], ["Al", 0.9544, 0.7913, 0.659], ["O", 0.317, 0.3166, 0.328], ["O", 0.7772, 0.7253, 0.2782], ["O", 0.5531, 0.7471, 0.4392], ["N", 0.6559, 0.2521, 0.8224], ["Al", 0.274, 0.9291, 0.464], ["O", 0.1943, 0.2452, 0.627], ["Al", 0.3784, 0.5826, 0.8372], ["O", 0.0417, 0.9483, 0.7971], ["O", 0.3576, 0.878, 0.6113], ["Al", 0.7695, 0.4284, 0.8385], ["N", 0.4944, 0.7592, 0.5427], ["O", 0.9534, 0.4938, 0.8391], ["N", 0.2626, 0.9383, 0.7203], ["Al", 0.6843, 0.1172, 0.4135], ["O", 0.7899, 0.5047, 0.4066], ["Al", 0.104, 0.8544, 0.7623], ["O", 0.0949, 0.7889, 0.6306], ["Al", 0.6406, 0.8407, 0.5882], ["Al", 0.1248, 0.4051, 0.4018], ["Al", 0.1374, 0.9366, 0.3858], ["Al", 0.5696, 0.3902, 0.5669], ["O", 0.7819, 0.7031, 0.473], ["Al", 0.5345, 0.8653, 0.4824], ["O", 0.7078, 0.4207, 0.5237], ["Al", 0.6915, 0.7191, 0.4176], ["O", 0.8225, 0.2723, 0.6326], ["O", 0.9128, 0.9672, 0.8744], ["N", 0.1945, 0.8012, 0.8113], ["O", 0.7787, 0.0763, 0.3705], ["O", 0.3981, 0.2963, 0.5429], ["O", 0.6042, 0.5714, 0.5621], ["Al", 0.4381, 0.1629, 0.4086], ["O", 0.9501, 0.7275, 0.5411], ["Al", 0.0988, 0.0757, 0.4661], ["Al", 0.9606, 0.4104, 0.7828], ["Al", 0.3922, 0.32, 0.4745], ["Al", 0.2445, 0.4099, 0.6487], ["O", 0.9726, 0.1813, 0.6941], ["N", 0.5327, 0.0878, 0.378], ["Al", 0.1502, 0.623, 0.8239], ["O", 0.0085, 0.6121, 0.461], ["Al", 0.7889, 0.3557, 0.5762], ["Al", 0.1036, 0.3224, 0.854], ["O", 0.2763, 0.6514, 0.449], ["Al", 0.088, 0.0382, 0.8602], ["O", 0.203, 0.5042, 0.8584], ["O", 0.375, 0.795, 0.2379], ["Al", 0.7366, 0.0167, 0.3045], ["O", 0.5484, 0.2065, 0.7103], ["O", 0.4038, 0.4918, 0.4884], ["O", 0.1175, 0.4451, 0.6719], ["Al", 0.3382, 0.2691, 0.8114], ["O", 0.3679, 0.1038, 0.4697], ["O", 0.8438, 0.0299, 0.7931], ["N", 0.3556, 0.5064, 0.7032], ["N", 0.5314, 0.3417, 0.4301], ["O", 0.4096, 0.0135, 0.2906], ["N", 0.8441, 0.2876, 0.7376], ["Al", 0.9114, 0.172, 0.7562], ["Al", 0.9412, 0.0213, 0.5441], ["O", 0.2863, 0.0984, 0.3719], ["O", 0.0426, 0.8609, 0.3265], ["Al", 0.3534, 0.8, 0.5562], ["Al", 0.9345, 0.0841, 0.3673], ["O", 0.3408, 0.732, 0.699], ["O", 0.2329, 0.2386, 0.4442], ["O", 0.9589, 0.2288, 0.8874], ["Al", 0.2616, 0.1721, 0.5816], ["N", 0.6971, 0.5119, 0.8814], ["Al", 0.4224, 0.663, 0.6618], ["O", 0.0682, 0.2546, 0.3696], ["Al", 0.6951, 0.3759, 0.4584], ["Al", 0.8642, 0.8883, 0.8111], ["Al", 0.6316, 0.5856, 0.6468], ["Al", 0.0284, 0.1143, 0.6479], ["Al", 0.7798, 0.6276, 0.7534], ["O", 0.6295, 0.5589, 0.714], ["O", 0.36, 0.7617, 0.3412], ["O", 0.6647, 0.0205, 0.4676], ["O", 0.1201, 0.0747, 0.5405], ["O", 0.1676, 0.9751, 0.8955], ["Al", 0.4509, 0.5801, 0.5484], ["Al", 0.9011, 0.2432, 0.4823], ["O", 0.7926, 0.8605, 0.5567], ["Al", 0.9261, 0.4695, 0.4157], ["Al", 0.4059, 0.4822, 0.3392], ["O", 0.0441, 0.3115, 0.7903], ["Al", 0.2645, 0.9246, 0.6492], ["O", 0.0064, 0.9593, 0.6555], ["Al", 0.2246, 0.6878, 0.3876], ["O", 0.5176, 0.6644, 0.8761], ["Al", 0.3864, 0.9331, 0.3519], ["N", 0.4314, 0.9893, 0.8881], ["O", 0.8976, 0.0177, 0.3026], ["O", 0.3333, 0.6736, 0.7912], ["O", 0.0969, 0.5569, 0.7587], ["O", 0.0756, 0.5255, 0.3751], ["Al", 0.9442, 0.3256, 0.6781], ["O", 0.657, 0.987, 0.6084], ["Al", 0.127, 0.5692, 0.4894], ["Al", 0.0395, 0.6692, 0.5803], ["N", 0.5848, 0.58, 0.3676], ["O", 0.9258, 0.507, 0.5924], ["O", 0.3748, 0.2669, 0.7438], ["Al", 0.2375, 0.5648, 0.7282], ["Al", 0.8857, 0.8579, 0.3156], ["Al", 0.4398, 0.7448, 0.2864], ["Al", 0.4571, 0.4514, 0.7398], ["O", 0.673, 0.0176, 0.8685], ["Al", 0.5808, 0.1653, 0.3093], ["O", 0.5884, 0.7209, 0.641], ["Al", 0.6893, 0.2895, 0.754], ["O", 0.3439, 0.5402, 0.6035], ["N", 0.7516, 0.7128, 0.8051], ["N", 0.0939, 0.9066, 0.458], ["Al", 0.5767, 0.0736, 0.8386], ["O", 0.3844, 0.8837, 0.4959], ["Al", 0.5032, 0.2387, 0.6494], ["O", 0.1854, 0.2209, 0.8475], ["O", 0.9504, 0.0998, 0.4836], ["Al", 0.7918, 0.1366, 0.595], ["N", 0.7963, 0.2924, 0.4377], ["Al", 0.6087, 0.6002, 0.8452], ["Al", 0.211, 0.2077, 0.3732], ["Al", 0.2729, 0.9531, 0.8552], ["O", 0.476, 0.9945, 0.7802], ["O", 0.0551, 0.0438, 0.3909], ["Al", 0.3397, 0.8351, 0.7585], ["O", 0.4519, 0.5967, 0.2871], ["Al", 0.7831, 0.6982, 0.5489], ["N", 0.2419, 0.8536, 0.3959], ["O", 0.5209, 0.405, 0.6349], ["O", 0.7685, 0.4723, 0.7698], ["O", 0.6151, 0.8422, 0.3011], ["O", 0.8021, 0.6786, 0.6254], ["Al", 0.9571, 0.7364, 0.4732], ["N", 0.4408, 0.4622, 0.8112], ["O", 0.9358, 0.1175, 0.5942], ["O", 0.3368, 0.11, 0.8163], ["Al", 0.6304, 0.6898, 0.308], ["O", 0.6139, 0.2744, 0.5976], ["O", 0.3038, 0.5009, 0.387], ["H", 0.3932, 0.7875, 0.2026], ["H", 0.6219, 0.3844, 0.283], ["H", 0.0638, 0.8065, 0.3046], ["H", 0.4007, 0.9589, 0.2604], ["H", 0.6363, 0.444, 0.9084], ["H", 0.4462, 0.9142, 0.9017], ["H", 0.4448, 0.0493, 0.9189], ["H", 0.772, 0.5889, 0.9021]]}, "definitions": "The barrier for holes is the channel's valence edge less the insulator's, and that for electrons is the insulator's conduction edge less the channel's. By our own rule, the glass's valence edge passes over one filled level for every 20 anions, which in oxides usually puts it 0.2 to 0.7 eV under the highest, and with nitrogen can put it further. Its conduction edge passes over up to as many empty levels that are spread over fewer than ten atoms.", "run_times": ["r²SCAN and HSE06 on the channel in our DFT code, 2 runs (3 to 12 atoms): 24 to 45 s each on 16 vCPUs (AMD EPYC, Intel Xeon).", "melt, quench and vibrations of the glass with PET-MAD, 6 runs (130 atoms): 1,934 to 3,005 s each on 4 vCPUs (AMD EPYC).", "r²SCAN relaxation of the glass in our DFT code, 6 runs (130 atoms): 76 to 394 s each on 16 vCPUs (AMD EPYC, Intel Xeon).", "levels of the glass in our DFT code, once with HSE06 and twice with dielectric-dependent PBE0, 6 runs (130 atoms): 138 to 437 s each on 16 vCPUs (AMD EPYC, Intel Xeon).", "melt and quench of the film with PET-MAD, 16 runs (163 atoms): 1,079 to 4,240 s each on 4 vCPUs (AMD EPYC, Intel Xeon).", "relaxation of the sheet on the film with PET-MAD and D3, 16 runs (199 atoms): 601 to 981 s each on 4 vCPUs (AMD EPYC).", "r²SCAN+rVV10 relaxation of the stack in our DFT code, 16 runs (199 atoms): 67 to 233 s each on 16 vCPUs (AMD EPYC, Intel Xeon)."]}